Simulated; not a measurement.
{"formula": "Sr3La3Au4", "space_group": "Amm2", "property": "orbital make-up of the electronic states", "method": {"name": "r²SCAN, with Löwdin's projections of the states", "program": "our DFT code", "known_error": "In our tests on 61 crystals, our DFT code and VASP agreed within 0.05 eV on a centre and 1 point on a share nine times in ten, but another choice of orbitals often changes a share by 10 to 60% of itself, and typically moves a centre by 0.1 eV, or by 0.3 for an early metal's d and 0.7 for a metal's p."}, "notes": ["Our DFT code projects the states on free atoms' orbitals, made orthogonal by Löwdin's method, and our own script averages over energy, so counts and shares are approximate.", "A shell's centre is the mean energy of the middle 80% of its filled states, over all its element's atoms, and its marks are the means around their 10% and 90% points. Its count includes its share of the bonds, so a formally empty shell has one too.", "Energies are from the Fermi level, and states are counted down to −12 eV, or −17 for La 5d. A shell may have gaps between its marks, so its centre is a mean and needn't be a level. Weight in a distant band can pull a mark far out, and the centre too.", "Densities of states are of both spins, and are converged to about 5%, except beside narrow peaks and in dips. Those at the Fermi level are averaged over about 0.1 eV, so beside a steep edge they take in its tail.", "The rest of the states lies in shells that aren't named, such as most elements' outer s, or in no orbital, as between the atoms. Most metals' empty p shells aren't projected on, so their neighbours' counts and shares take in part of that weight.", "The empty d shell of Sr is projected on for the shares, and not for the counts.", "The d shells of Sr and La are wide enough to take in part of the neighbours' states, so their weight in the filled states and at the Fermi level can be too high.", "The f shell of La is empty in the free atom, so its count is mixed in from other states, and its weight in the filled states and at the Fermi level depends much on the projection.", "These states are calculated without spin–orbit coupling, which would split Au 5d."], "structure": {"cell": {"a": 4.2, "b": 11.939, "c": 12.302}, "sites": [["Sr", "2a", 0, 0, 0], ["Sr", "4e", 0.5, 0.2486, 0.4094], ["La", "2a", 0, 0, 0.3055], ["La", "4d", 0, 0.154, 0.6592], ["Au", "2b", 0.5, 0, 0.522], ["Au", "2b", 0.5, 0, 0.7847], ["Au", "4e", 0.5, 0.1421, 0.1639]], "relaxed_in": "r²SCAN", "starting_structure": "a calculated one from the Alexandria database"}, "values": {"filled_shells": {"La 5d": {"electrons_per_atom": 2.4, "centre_eV": -1.89, "lower_mark_eV": -5.1, "upper_mark_eV": -0.2}, "La 4f": {"electrons_per_atom": 0.1, "centre_eV": -2.03, "lower_mark_eV": -5.0, "upper_mark_eV": -0.1}, "Au 5d": {"electrons_per_atom": 9.7, "centre_eV": -4.87, "lower_mark_eV": -5.2, "upper_mark_eV": -4.4}}, "states_at_the_fermi_level_per_eV_per_atom": 0.76, "mean_states_per_eV_per_atom_in_ranges_from_the_fermi_level": {"−1.5 to 0 eV": 0.61, "−0.3 to 0 eV": 0.85, "0 to 0.3 eV": 1.1, "0 to 1.5 eV": 1.38}, "shares_at_the_fermi_level_percent": {"La 5d": 50, "Sr 4d": 23, "La 4f": 4, "Au 5d": 3, "the rest": 19}, "states_at_the_fermi_level_per_eV_per_atom_of_its_element": {"Sr 4d": 0.59, "La 5d": 1.26, "La 4f": 0.11, "Au 5d": 0.049}}, "ground_state": {"method": "r²SCAN", "program": "our DFT code", "energy_above_hull_meV_per_atom": 54, "magnetic_order": "none"}, "notes_on_the_results": {"notes": ["Within 1.5 eV of the Fermi level the density of states, per eV and atom and averaged over about 0.1 eV, is highest (2.55) at the upper end of that range. Within 1.5 eV of the Fermi level it is lowest (0.29) at −1.00 eV."]}, "run_times": {"this_property": ["Our DFT code, r²SCAN single point with density of states, 2 runs (10 atoms, 144 k-points, 1,024-point k-mesh for the density of states): 2.3 to 2.7 min each on 16 vCPUs (Intel Xeon).", "Of these, the runs added for the analysis of the shells (methods run: r²SCAN) used 37 vCPU-minutes.", "Of these, the runs added for the analysis of the Fermi level (methods run: r²SCAN) used 43 vCPU-minutes.", "A calculation may also rest on runs that weren't added for it."]}}